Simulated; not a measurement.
{"formula": "TbAl3Cl12", "space_group": "P3_112", "property": "refractive index and optical absorption", "method": {"name": "r²SCAN+rVV10 by independent particles, moved to HSE06's gap, without excitons, local fields, phonons or spin–orbit coupling", "program": "our DFT code", "known_error": "We have no test with 4f electrons held in the core, and in our tests on 54 other crystals with direct gaps over 1.2 eV, it missed the refractive index measured below the gap by 3% on average."}, "notes": ["The onsets rest on HSE06's gap, which is too narrow in such halides, and leave out excitons, which lower a real edge and so take back part of that error. In our tests on five, that gap lay from 1.5 eV under the measured edge of absorption to 0.3 above it.", "The remaining notes are on the crystal's structure and ground state.", "Tb is calculated as trivalent, with its 4f electrons held in the core, so their moment and levels are left out. Its PAW file is pslibrary's, regenerated with an added f projector that was set by agreement with VASP.", "The gap in r²SCAN+rVV10 is usually too narrow, but the 4f levels that are left out, above all Pr's and Tb's, can really lie inside a wide gap, and make the real one narrower still."], "values": {"refractive_index_at_long_wavelengths": 1.63, "electronic_permittivity": 2.66, "refractive_index_at_589_nm": 1.65, "birefringence_at_long_wavelengths": 0.008, "birefringence_at_589_nm": 0.009, "abbe_number": 47, "onset_of_direct_absorption_at_1_per_μm_eV": 5.69, "onset_above_band_gap_eV": 0.04, "onset_of_direct_absorption_at_10_per_μm_eV": 7.18, "direct_absorption_at_589_nm_per_μm": 0, "efficiency_of_an_ideal_solar_cell_0.5_μm_thick_by_direct_absorption_percent": 0.0}, "structure": {"cell": {"a": 10.34, "c": 15.33}, "sites": [["Tb", "3a", 0.1691, 0.8309, "1/3"], ["Al", "3b", 0.9281, 0.0719, "5/6"], ["Al", "6c", 0.0299, 0.4423, 0.2654], ["Cl", "6c", 0.0097, 0.1754, 0.5145], ["Cl", "6c", 0.0207, 0.4787, 0.6087], ["Cl", "6c", 0.1577, 0.3384, 0.2845], ["Cl", "6c", 0.1611, 0.504, 0.8044], ["Cl", "6c", 0.2805, 0.1306, 0.3852], ["Cl", "6c", 0.5006, 0.1814, 0.8755]], "relaxed_in": "r²SCAN+rVV10", "starting_structure": "a calculated one from the Materials Project"}, "ground_state": {"method": "r²SCAN+rVV10", "program": "our DFT code", "energy_above_hull_meV_per_atom": 39, "magnetic_order_without_4f_moments": "none"}, "notes_on_the_results": {"notes": ["Every transition is moved up by 0.97 eV, which makes the least direct gap 5.65 eV, as in HSE06. That is also its band gap.", "The transition across r²SCAN+rVV10's least direct gap, at Γ, is forbidden or nearly so: its Kane energy 2|p|²/m is under 0.01 eV. The first transition at that point whose mean Kane energy is 1 eV or more lies 1.59 eV higher.", "The polarisations' onsets lie close together: their spread, from where one reaches 1 per μm to where all do, is 0.01 eV.", "Up to 13 eV, the mean ε₂, smoothed by 0.1 eV, has peaks of 3.8 at 9.9 eV and 4.1 at 11.4 eV.", "Local fields would lower the index and the absorption most for light polarised perpendicular to its chains. The 4f electrons of Tb are held in the core, so every transition from or to them is missing, and the real crystal can absorb light below these onsets."]}, "run_times": {"this_property": ["Our DFT code, HSE06 single point with band energies (48 atoms, 3 k-points, bands at 3 k-points): 5.8 min on 32 vCPUs (AMD EPYC).", "Our DFT code, r²SCAN+rVV10 single point with independent-particle optics (48 atoms, 18 k-points, 419 bands, k·p interpolation between the k-points): 93 s on 16 vCPUs (AMD EPYC).", "Our DFT code, r²SCAN+rVV10 single point with independent-particle optics (48 atoms, 18 k-points, 1 k-point for the optics, 151 empty bands): 82 s on 16 vCPUs (AMD EPYC).", "Together these used 3.9 vCPU-hours."]}}